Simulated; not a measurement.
{"formula": "Sr2AuZn4Al3", "space_group": "P-4m2", "property": "optical response and colour of a metal", "method": {"name": "r²SCAN", "program": "dft", "known_error": "In our tests on 21 metals, its reflectance near 633 nm missed the measured one by 4 percentage points in the median, but by 19 to 28 in copper, TiN and AuAl₂, and in an earlier test by 38 in VN."}, "notes": ["The spectrum is that of independent particles, without local fields or spin–orbit coupling. The free electrons' damping isn't calculated, but taken as 0.1 eV. The transitions between bands are smeared by 0.1 eV, and their lifetimes, which would smooth peaks and dips, are left out.", "A reflectance is a flat surface's at normal incidence, and the colour is that of its mirror reflection in daylight. They and ε are means over polarisations. The film is free-standing and has that mean ε, and the sunlight is AM1.5G. The sphere is far smaller than the wavelength, and a value for a range is a mean over photon energy. The dip is the lowest clear local minimum from 390 to 750 nm, and its place is only rough.", "The lowest plasmon is taken as the first energy at which ε₁ rises through zero with an ε₂ under 2, or under 5 if that zero is sharp. The strongest peak of energy loss can lie far higher. Over 8 eV ε₁ often grazes zero, so the plasmon can be many eV wide, and another zero could have counted. Its energy hasn't been tested against measurement."], "structure": {"cell": {"a": 4.408, "c": 10.722}, "sites": [["Sr", "2g", 0, 0.5, 0.2502], ["Au", "1a", 0, 0, 0], ["Zn", "1c", 0.5, 0.5, 0.5], ["Zn", "1d", 0, 0, 0.5], ["Zn", "2g", 0, 0.5, 0.8677], ["Al", "1b", 0.5, 0.5, 0], ["Al", "2g", 0, 0.5, 0.6273]], "relaxed_in": "r²SCAN", "starting_structure": "a calculated one from the Alexandria database"}, "values": {"unscreened_plasma_energy_of_free_electrons_eV": 5.33, "least_unscreened_plasma_energy_over_polarisations_eV": 4.51, "polarisation_of_plasmon_and_onset": "across c", "lowest_plasmon_eV": 11.72, "interband_onset_eV": null, "reflectance_percent": {"450 nm": 52, "550 nm": 65, "633 nm": 65, "650 nm": 65}, "permittivity_at_633_nm": {"ε1": -8.6, "ε2": 19}, "dip_in_reflectance": {"wavelength_nm": 400, "reflectance_percent": 50}, "interband_ε2": {"0.5 eV": 82, "0.75 eV": 41, "1 eV": 27, "1.25 eV": 22, "1.5 eV": 18, "2 eV": 18, "3 eV": 9.2, "5 eV": 4.9}, "plasmonic_quality_−ε1/ε2_at_633_nm": 0.46, "colour_CIELAB": {"L*": 84, "a*": -2, "b*": 10, "C*": 11}, "sunlight_absorbed_by_an_opaque_piece_percent": 32, "daylight_through_a_10_nm_film_percent": 27, "width_of_hyperbolic_range_eV": 0.0, "absorption_of_a_small_sphere_in_water_um2_per_um3": {"400 to 700 nm": 21, "700 to 1350 nm": 5.0}, "mean_interband_ε2_from_800_to_2500_nm": 33}, "ground_state": {"method": "r²SCAN", "program": "dft", "energy_above_hull_meV_per_atom": 83, "magnetic_order": "none"}, "notes_on_the_results": {"notes": ["The free electrons' plasma energy is 5.33 eV (5.7 across c and 4.5 along c). The plasmon is given for light polarised across c, where the crystal conducts best. With the transitions between bands, the lowest plasmon lies at 11.72 eV, where that polarisation's ε₁ rises through zero and ε₂, with the free electrons' part, is 0.61.", "For light polarised across c, the ε₂ of the transitions between bands is already over 1 at 0.3 eV, the lowest energy that is looked at, so no onset is given. A clear window, in which it stays under 1 just above the plasmon, is looked for only where the plasmon lies under 5 eV.", "At 633 nm, depending on the polarisation, it reflects 64% across c and 68% along c, a contrast of 4 points.", "The absorption of a small sphere of it in water has no strong, clear peak between 0.5 and 5 eV, but rises to 112 μm² per μm³ by 5 eV. The sphere's plasmon needs ε₁ near −3.5 and a small ε₂.", "From 2.65 eV to 3.24 eV, ε₁ is negative for one polarisation and positive for another. But to count as hyperbolic it has to be larger in size than ε₂ in both, and no such range is 0.05 eV wide. Within that stretch it comes nearest at 2.76 eV, where ε is −6.7 + 10i across c and 1.1 + 7.6i along c."]}, "run_times": {"this_property": ["r²SCAN single point with independent-particle optics (10 atoms, 294 k-points, 147-point k-mesh for the optics, 121 bands, k·p interpolation between the k-points): 92 s on 4 vCPUs (AMD EPYC)."]}}